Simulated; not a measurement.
{"formula": "FrLu3F10", "space_group": "P3m1", "property": "refractive index and optical absorption", "method": {"name": "r²SCAN by independent particles, moved to HSE06's gap, without excitons, local fields, phonons or spin–orbit coupling", "program": "dft", "known_error": "In our tests on 54 crystals with direct gaps over 1.2 eV, it missed the refractive index measured below the gap by 3% on average, while Abbe numbers were about a quarter too high, and absorption near the edge was often only half the measured."}, "notes": ["r²SCAN puts lutetium's filled 4f level too high, so it may form the valence top here or mix into it, where a real crystal's doesn't.", "The onsets rest on HSE06's gap, which is too narrow in such halides, and leave out excitons, which lower a real edge and so take back part of that error. In our tests on five, that gap lay from 1.5 eV under the measured edge of absorption to 0.3 above it.", "The remaining notes are on the crystal's structure and ground state.", "Nearly all the compounds of Fr from which the hull is built are copies of like elements' compounds, so a missing competing phase is likelier than usual.", "r²SCAN puts Lu's filled 4f levels above fluorine's 2p band, so a fluoride's gap can be too narrow in r²SCAN. In our tests two Lu fluorides' gaps lay 1.2 to 1.3 eV under those with Y in place of Lu, against 0.2 to 0.3 in HSE06.", "The gap of a halide in r²SCAN is typically 25 to 35% too narrow, by our tests.", "With spin–orbit coupling a gap in r²SCAN is usually too narrow, so it needn't be nearer the real one than the gap without."], "caution": "Some of these results are doubtful; see the notes after them.", "values": {"refractive_index_at_long_wavelengths": 1.49, "electronic_permittivity": 2.23, "refractive_index_at_589_nm": 1.5, "birefringence_at_long_wavelengths": 0.0, "birefringence_at_589_nm": 0.0, "abbe_number": 100, "onset_of_direct_absorption_at_1_per_μm_eV": 9.12, "onset_above_band_gap_eV": 0.22, "onset_of_direct_absorption_at_10_per_μm_eV": 10.55, "direct_absorption_at_589_nm_per_μm": 0, "efficiency_of_an_ideal_solar_cell_0.5_μm_thick_by_direct_absorption_percent": 0.0}, "structure": {"cell": {"a": 7.965, "c": 4.287}, "sites": [["Fr", "1a", 0, 0, 0], ["Lu", "3d", 0.49, 0.51, 0.4514], ["F", "1b", "1/3", "2/3", 0.312], ["F", "3d", 0.1696, 0.8304, 0.5191], ["F", "3d", 0.4981, 0.5019, 0.9505], ["F", "3d", 0.7853, 0.2147, 0.4356]], "relaxed_in": "r²SCAN", "starting_structure": "a guess, made by putting other elements into another crystal's structure, with its cell estimated from like compounds, by learned potentials and a fit to DFT's volumes"}, "ground_state": {"method": "r²SCAN", "program": "dft", "energy_above_hull_meV_per_atom": 0, "magnetic_order": "none"}, "notes_on_the_results": {"notes": ["Every transition is moved up by 2.14 eV, which makes the least direct gap 8.90 eV, as in HSE06. That is also its band gap.", "The transition across r²SCAN's least direct gap, at Γ, is weak: its Kane energy 2|p|²/m is 0.44 eV, as a mean over polarisations (0.00 across c and 1.3 along c). The first transition at that point whose mean Kane energy is 1 eV or more lies 1.27 eV higher.", "Some polarisation reaches 1 per μm at 9.01 eV, and at 9.19 eV all of them do, a spread of 0.18 eV. By axis, it is first reached at 9.19 eV across c and 9.01 eV along c.", "Up to 16 eV, the mean ε₂, smoothed by 0.1 eV, has peaks of 3.5 at 13.8 eV and 2.9 at 14.9 eV.", "Spin–orbit coupling, which is left out, narrows the least direct gap by 0.17 eV, and may move the onsets by as much."]}, "run_times": {"this_property": ["HSE06 single point with band energies (14 atoms, 36 k-points, bands at 3 k-points): 29 s on 32 vCPUs (Intel Xeon).", "r²SCAN single point with independent-particle optics, 2 runs (14 atoms, 84 k-points): 38 s (1 k-point for the optics, 51 empty bands) and 10 min (70 empty bands, k·p interpolation between the k-points) on 4 vCPUs (Intel Xeon).", "Together these used 59 vCPU-minutes."]}}